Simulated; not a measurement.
{"formula": "RbMn(CN)3", "space_group": "P2_1/c", "property": "magnetic ordering temperature, exchange couplings and magnons", "method": {"name": "r²SCAN linear response, with a classical Monte Carlo", "program": "The DFT code and UppASD 6.0.2"}, "notes": ["The spins are turned slightly, with all the electrons free to relax, and the energy is mapped on E = −Σ J e·e over pairs of unit vectors, so a positive J favours parallel spins.", "In a ferrimagnet the Curie–Weiss temperature describes only the susceptibility far above the transition, and says little about the transition itself.", "The Curie–Weiss temperature is much rougher than an ordering temperature, and can have the wrong sign where couplings compete.", "A coupling's neighbours are the number of such pairs that an atom of its first site has, on average.", "An element's sites are numbered as they come in the structure.", "The remaining notes are on the crystal's structure and ground state.", "r²SCAN can choose the wrong magnetic order, or give one to a crystal that really has none."], "caution": "Some of these results are doubtful; see the notes after them.", "values": {"curie_temperature_K": 91, "mean_field_temperature_K": 133, "curie_weiss_temperature_K": -26, "model_keeps_the_order": true, "magnon_bandwidth_meV": 80, "spin_wave_stiffness_meV_Å2": 163, "exchange_stiffness_pJ_per_m": 0.97, "mean_spins_with_what_they_induce_μB": {"Mn1": 4.82, "Mn2": 0.82}, "chief_couplings": [{"pair": "Mn1–Mn2", "distance_Å": 5.11, "neighbours": 2, "spins": "opposed", "J_meV": -9.3}, {"pair": "Mn1–Mn2", "distance_Å": 5.11, "neighbours": 2, "spins": "opposed", "J_meV": -0.5}, {"pair": "Mn1–Mn2", "distance_Å": 5.13, "neighbours": 2, "spins": "opposed", "J_meV": -6.2}, {"pair": "Mn1–Mn1", "distance_Å": 6.99, "neighbours": 2, "spins": "parallel", "J_meV": 0.37}, {"pair": "Mn1–Mn1", "distance_Å": 7.21, "neighbours": 4, "spins": "parallel", "J_meV": 0.2}, {"pair": "Mn1–Mn1", "distance_Å": 7.27, "neighbours": 4, "spins": "parallel", "J_meV": 0.26}]}, "structure": {"cell": {"a": 6.989, "b": 7.459, "c": 12.346, "beta": 123.81}, "sites": [["Rb", "4e", 0.2272, 0.0632, 0.7471], ["Mn", "2a", 0, 0, 0], ["Mn", "2d", 0.5, 0, 0.5], ["C", "4e", 0.2548, 0.1528, 0.4731], ["C", "4e", 0.3227, 0.7152, 0.9719], ["C", "4e", 0.3644, 0.0103, 0.3151], ["N", "4e", 0.1074, 0.2475, 0.4575], ["N", "4e", 0.2154, 0.6546, 0.4547], ["N", "4e", 0.2849, 0.0204, 0.203]], "relaxed_in": "r²SCAN", "starting_structure": "a measured one from the Crystallography Open Database"}, "ground_state": {"method": "r²SCAN", "program": "dft", "energy_above_hull_meV_per_atom": 114, "magnetic_order": "ferrimagnetic"}, "notes_on_the_results": {"notes": ["In this calculation it is an insulator, with a gap of 0.43 eV. That is judged on a k-mesh, between whose points so narrow a gap may close.", "All of one atom's couplings add up to: Mn1 +36.0, Mn2 +32.5 meV. In such a sum each counts as positive where it favours this order. The model fades them out between 7 and 14 Å, and each sum is of the faded ones, though the chief couplings are given whole. In the model, parallel spins lie 32 meV per spin above this order, with the structure held.", "In the model this order is stable against every small turn, so no spiral, canting or other order lies lower.", "The magnons are from linear spin-wave theory without anisotropy. Their stiffness is the geometric mean of three principal values that run from 140 to 190 meV Å².", "The response is on a k-mesh of 60 points, with a smearing of 0.05 eV.", "With the same couplings, quantum spins that all had one S would have mean-field and Curie–Weiss temperatures (S + 1)/S times as large as these classical ones. But the model's moments differ in size, and if the real spins do too, no such factor holds.", "For Cr, Mn, Fe and Ni, r²SCAN's couplings are usually too strong (judging by Alaei et al., arXiv:2504.15764). Classical spins order too low, which partly hides that in the temperature.", "The remaining notes are on the crystal's structure and ground state.", "Without a U, the gap in r²SCAN of a compound with moments on an open d shell can be several times too narrow."]}, "run_times": {"this_property": ["r²SCAN single point (32 atoms, 36 k-points, spin-polarised, light settings): 17 s on 16 vCPUs (AMD EPYC).", "r²SCAN single point with exchange couplings (32 atoms, 60 k-points, spin-polarised): 6.6 min on 16 vCPUs (Intel Xeon).", "UppASD, classical Heisenberg Monte Carlo temperature scan with the model's ground state and spin waves (4 spins and 164 couplings per cell, supercells of some thousands of spins): 63 s on 2 vCPUs (AMD EPYC).", "Together these used 1.9 vCPU-hours."]}}